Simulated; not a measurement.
{"material": "ZrO2 with Be on 3.12% of the cation sites and compensating vacancies on 1.56% of the O sites, as a (001) film at -2% biaxial strain", "wanted": "its permittivity, stiffness and piezoelectric constants", "series": ["ZrO2 with 1 X on cation sites and 1 anion vacancy, in a cell of 32 formula units, as a (001) film at -2% strain: the element X changes", "Fluorite oxides with 1 Be on cation sites and 1 anion vacancy, in a cell of 32 formula units, as a (001) film at -2% strain: the host changes", "ZrO2 with 1 Be on cation sites and 1 anion vacancy, in a cell of 32 formula units, as a (001) film: the strain changes"], "method": "Plane-wave PAW DFT in our DFT code, at 0 K, in a neutral periodic cell of 32 formula units, Zr31BeO63, with a smooth cutoff centred at 570 eV (510 in HSE06). Structures were searched with the learned potential PET-MAD, and relaxed on the forces of r²SCAN+rVV10. The cations are in one fixed quasi-random arrangement. Vacancies and guest anions are on the lowest sites that a search of each stress-free phase found. The search for the tetragonal phase leans against forms in which Hf and Zr lose their eighth bond, so such a form can lie lower. The film is a bulk cell with no surfaces, whose plane is held at this strain from the same composition's stress-free polar phase (positive is tensile). It can stretch and shear out of that plane. The other phases are clamped to that plane, each in the lowest of the orientations that fit it best. One that wasn't found may last in an orientation that fits less well. Values in r²SCAN, PBEsol and LDA are each relaxed again in that functional, on its own lattice. Gaps are between the last filled and the first empty level on four k-points that include Γ, after a search for lower electronic states, and HSE06's are on the r²SCAN+rVV10 structures. Optical permittivities and Born charges are by perturbation theory, on k-points that our DFT code refines. The ions' harmonic response, the stiffness and the Berry phases are by finite differences on the k-point (¼, ¼, ¼).", "definitions": "Permittivities are relative and at fixed strain, stiffnesses are at fixed field, and piezoelectric constants are the proper ones. All are those of one domain, with no part from moving walls, hopping defects or a change of phase. Axes 1, 2 and 3 are x, y and z, which lie along or near each cell's a, b and c. In the polar phase a is the long axis, and c points along the polarisation as counted from the fluorite structure. The tetragonal phase has a cell like the fluorite's, and its fourfold axis is that of its largest shift, which is usually a. d33f is along the normal of the film, with the plane across it clamped. A mean is a third of the trace. Stiffnesses are the slopes of the stress in the strained state, and C13 is that of σ3. The effective polar frequency is that at which one vibration with all the Born charges' strength would give the ions' part of the permittivity. The shifts are means along axis 3, for a field or a strain along it, and linearity is tested only there. Coordinations are Hoppe's effective ones.", "known_errors": ["Mean errors of r²SCAN+rVV10 against measurements at room temperature, with marks that were set beforehand: monoclinic and polar fluorites' static permittivity, 17% on 4 values (mark 25%); bulk yttria-stabilised zirconia's static permittivity, 21% on 4 values (mark 20%) and 44% on 1 change with doping, which misses; doped tetragonal and cubic films' static permittivity, 41% on 6 values (mark 25%), which misses; yttria-stabilised zirconia's optical permittivity, 9% on 1 value (mark 10%).", "For HfO2 and its alloys alone, the sizes were off by these amounts: static permittivity −31 to +145% (8 values).", "For ZrO2 and its alloys alone, the sizes were off by these amounts: static permittivity −11 to +27% (6 values); optical permittivity +9% (1 value).", "Laboratories differ by up to about half on these permittivities. Stiffnesses, piezoelectric constants, strained films and uncompensated vacancies weren't checked against measurements.", "Against denser k-meshes, in one or two doped cells, the semilocal permittivities, stiffnesses and e33 moved by 0.2% at most, and the shears' e by under 2%, but the one k-point splits tetragonal HfO2's two equal principal values by up to 6%.", "In 16 polar cells VASP, along our DFT code's patterns of shifts, differed on average by 2.9% in the ions' part of ε33, 3.7% in e33 and 0.6% in C33.", "In 3 doped hafnias, the standard deviation between two or three quasi-random arrangements was 0 to 2% in the monoclinic phase's mean static permittivity, 1 to 5% in the polar one's, 18 to 39% in the tetragonal one's and 7 to 43% in e33.", "In 5 doped zirconias, the standard deviation between two or three quasi-random arrangements was 0 to 1% in the monoclinic phase's mean static permittivity, 1 to 10% in the polar one's, 2 to 7% in the tetragonal one's and 3 to 32% in e33."], "doubts": ["Some of these results are doubtful; see the notes after them."], "phases": {"polar orthorhombic (Pca2₁)": {"mean_static_permittivity": {"r²SCAN+rVV10": 25.8, "r²SCAN": 26.1, "PBEsol": 25.5, "LDA": 24.0}, "static_permittivity_normal_to_the_film": {"r²SCAN+rVV10": 32.0, "r²SCAN": 32.0, "PBEsol": 29.2, "LDA": 27.5}, "static_permittivity_11_22_33": {"r²SCAN+rVV10": [20.4, 25.1, 32.0], "r²SCAN": [20.9, 25.5, 32.0], "PBEsol": [21.1, 26.0, 29.2], "LDA": [19.9, 24.5, 27.5]}, "mean_optical_permittivity": {"r²SCAN+rVV10": 4.98, "r²SCAN": 4.96, "PBEsol": 5.43, "LDA": 5.41}, "e33_C_per_m2": {"r²SCAN+rVV10": -1.95, "r²SCAN": -1.5, "PBEsol": -1.21, "LDA": -1.39}, "e31_C_per_m2": {"r²SCAN+rVV10": -0.39, "r²SCAN": -0.6, "PBEsol": -0.63, "LDA": -0.43}, "e32_C_per_m2": {"r²SCAN+rVV10": -2.75, "r²SCAN": -2.45, "PBEsol": -1.9, "LDA": -1.85}, "e15_C_per_m2": {"r²SCAN+rVV10": 0.27, "r²SCAN": 0.26, "PBEsol": 0.13, "LDA": 0.16}, "e24_C_per_m2": {"r²SCAN+rVV10": 0.98, "r²SCAN": 0.94, "PBEsol": 0.89, "LDA": 0.91}, "d33f_pm_per_V": {"r²SCAN+rVV10": -5.85, "r²SCAN": -4.36, "PBEsol": -3.25, "LDA": -3.53}, "C11_C22_C33_GPa": {"r²SCAN+rVV10": [406, 362, 377], "r²SCAN": [394, 370, 388], "PBEsol": [395, 367, 382], "LDA": [422, 386, 400]}, "C23_C13_C12_GPa": {"r²SCAN+rVV10": [125, 139, 193], "r²SCAN": [131, 130, 182], "PBEsol": [137, 133, 181], "LDA": [146, 147, 197]}, "C44_C55_C66_GPa": {"r²SCAN+rVV10": [81, 79, 130], "r²SCAN": [80, 73, 125], "PBEsol": [77, 79, 121], "LDA": [81, 86, 128]}, "gap_eV": {"r²SCAN+rVV10": 4.04, "r²SCAN": 4.13, "PBEsol": 3.63, "LDA": 3.62, "HSE06": 5.19}, "lattice_constants_A": {"r²SCAN+rVV10": [5.164, 4.976, 5.143], "r²SCAN": [5.18, 4.987, 5.156], "PBEsol": [5.148, 4.967, 5.136], "LDA": [5.104, 4.934, 5.101]}, "what_explains_them_in_r²SCAN+rVV10": {"angles_deg": [90.5, 90.1, 90.0], "volume_per_cation_site_A3": 33.04, "density_g_per_cm3": 6.039, "by_element": {"Be": {"coordination": 3.0, "bond_A": 1.561, "bader_charge_e": 1.76, "mean_born_charge_e": 2.02, "shift_against_O_pm_per_MV_per_cm": -0.08, "shift_against_O_pm_per_percent_of_strain": 0.04}, "Zr": {"coordination": 6.7, "bond_A": 2.127, "bader_charge_e": 2.69, "mean_born_charge_e": 5.37, "shift_against_O_pm_per_MV_per_cm": 1.12, "shift_against_O_pm_per_percent_of_strain": -1.36}, "O": {"coordination": 3.3, "bond_A": 2.1, "bader_charge_e": -1.35, "mean_born_charge_e": -2.67}}, "mean_stress_in_the_plane_GPa": -9.2, "anions'_mean_polar_shift_A": 0.275, "vacancies'_and_guest_anions'_sites": [{"what": "anion vacancy", "bonded_sites": ["Be", "Zr", "Zr", "Zr"], "nearest_dopant_A": 2.1}], "effective_polar_frequency_per_cm": 302, "ions'_part_of_the_permittivity_33": {"linear": 27.0, "between fields of ±1 MV/cm": 26.4}, "with_the_ions_clamped": {"e33_C_per_m2": 0.67, "C33_GPa": 442}, "ions'_part_of_e33_C_per_m2": {"linear": -2.62, "between strains of ±0.5%": -2.55}}}, "tetragonal (P4₂/nmc)": {"orientation": "It has its fourfold axis in the film's plane.", "mean_static_permittivity": {"r²SCAN+rVV10": 38.4, "r²SCAN": 40.2, "PBEsol": 41.5, "LDA": 34.3}, "static_permittivity_normal_to_the_film": {"r²SCAN+rVV10": 50.5, "r²SCAN": 53.5, "PBEsol": 54.3, "LDA": 42.1}, "static_permittivity's_principal_values": {"r²SCAN+rVV10": [19.4, 43.9, 51.9], "r²SCAN": [19.4, 44.0, 57.1], "PBEsol": [20.9, 47.6, 55.9], "LDA": [21.7, 38.2, 43.0]}, "mean_optical_permittivity": {"r²SCAN+rVV10": 5.03, "r²SCAN": 5.0, "PBEsol": 5.5, "LDA": 5.5}, "gap_eV": {"r²SCAN+rVV10": 4.51, "r²SCAN": 4.52, "PBEsol": 3.95, "LDA": 3.94, "HSE06": 5.63}, "lattice_constants_A": {"r²SCAN+rVV10": [5.164, 4.976, 5.112], "r²SCAN": [5.18, 4.987, 5.128], "PBEsol": [5.148, 4.967, 5.098], "LDA": [5.104, 4.934, 5.055]}, "share_of_Hf_and_Zr_with_eight_bonds_of_those_that_vacancies_allow": {"r²SCAN+rVV10": 1.0, "r²SCAN": 0.96, "PBEsol": 1.0, "LDA": 1.0}, "what_explains_them_in_r²SCAN+rVV10": {"angles_deg": [90.2, 90.2, 90.0], "volume_per_cation_site_A3": 32.84, "density_g_per_cm3": 6.076, "by_element": {"Be": {"coordination": 3.9, "bond_A": 1.676, "bader_charge_e": 1.76, "mean_born_charge_e": 2.02, "shift_against_O_pm_per_MV_per_cm": 1.04}, "Zr": {"coordination": 6.7, "bond_A": 2.143, "bader_charge_e": 2.69, "mean_born_charge_e": 5.42, "shift_against_O_pm_per_MV_per_cm": 1.73}, "O": {"coordination": 3.3, "bond_A": 2.118, "bader_charge_e": -1.35, "mean_born_charge_e": -2.7}}, "mean_stress_in_the_plane_GPa": -5.9, "anions'_mean_tetragonal_shift_along_a_b_c_A": [0.25, 0.04, 0.05], "vacancies'_and_guest_anions'_sites": [{"what": "anion vacancy", "bonded_sites": ["Be", "Zr", "Zr", "Zr"], "nearest_dopant_A": 2.1}], "effective_polar_frequency_per_cm": 239, "ions'_part_of_the_permittivity_33": {"linear": 45.2, "between fields of ±1 MV/cm": 45.2}}}, "monoclinic (P2₁/c)": {"orientation": "It has its long axis (when stress-free) along the film's normal and its twofold axis in the film's plane.", "mean_static_permittivity": {"r²SCAN+rVV10": 18.8, "r²SCAN": 18.9, "PBEsol": 19.4, "LDA": 18.6}, "static_permittivity_normal_to_the_film": {"r²SCAN+rVV10": 16.2, "r²SCAN": 16.1, "PBEsol": 16.4, "LDA": 16.0}, "static_permittivity's_principal_values": {"r²SCAN+rVV10": [16.1, 19.9, 20.3], "r²SCAN": [15.8, 20.3, 20.6], "PBEsol": [16.2, 20.7, 21.2], "LDA": [15.9, 19.7, 20.2]}, "mean_optical_permittivity": {"r²SCAN+rVV10": 4.84, "r²SCAN": 4.79, "PBEsol": 5.24, "LDA": 5.24}, "gap_eV": {"r²SCAN+rVV10": 4.04, "r²SCAN": 4.12, "PBEsol": 3.58, "LDA": 3.58, "HSE06": 5.19}, "lattice_constants_A": {"r²SCAN+rVV10": [5.164, 4.976, 5.351], "r²SCAN": [5.18, 4.987, 5.392], "PBEsol": [5.148, 4.967, 5.366], "LDA": [5.104, 4.934, 5.312]}, "what_explains_them_in_r²SCAN+rVV10": {"angles_deg": [97.9, 90.0, 90.0], "volume_per_cation_site_A3": 34.05, "density_g_per_cm3": 5.86, "by_element": {"Be": {"coordination": 3.0, "bond_A": 1.563, "bader_charge_e": 1.76, "mean_born_charge_e": 2.01, "shift_against_O_pm_per_MV_per_cm": 0.47}, "Zr": {"coordination": 6.6, "bond_A": 2.123, "bader_charge_e": 2.67, "mean_born_charge_e": 5.29, "shift_against_O_pm_per_MV_per_cm": 0.48}, "O": {"coordination": 3.2, "bond_A": 2.094, "bader_charge_e": -1.34, "mean_born_charge_e": -2.63}}, "mean_stress_in_the_plane_GPa": -8.0, "vacancies'_and_guest_anions'_sites": [{"what": "anion vacancy", "bonded_sites": ["Be", "Zr", "Zr"], "nearest_dopant_A": 2.0}], "effective_polar_frequency_per_cm": 365, "ions'_part_of_the_permittivity_33": {"linear": 11.6, "between fields of ±1 MV/cm": 11.6}}}}, "changes": {"from": "ZrO2 with Be on 3.12% of the cation sites and compensating vacancies on 1.56% of the O sites, as a (001) film at 0% biaxial strain", "the polar phase's static permittivity normal to the film": {"r²SCAN+rVV10": 1.4, "r²SCAN": -0.5, "PBEsol": -1.3, "LDA": -0.6, "methods_agree_on_the_sign": "no"}, "the polar phase's e33, in C/m²": {"r²SCAN+rVV10": 0.45, "r²SCAN": 0.73, "PBEsol": 0.74, "LDA": 0.66, "methods_agree_on_the_sign": "yes"}, "the polar phase's d33 with its plane clamped, in pm/V": {"r²SCAN+rVV10": 1.69, "r²SCAN": 2.97, "PBEsol": 2.7, "LDA": 2.36, "methods_agree_on_the_sign": "yes"}, "the tetragonal phase's static permittivity normal to the film, with its fourfold axis in the film's plane": {"LDA": -9.8, "methods_agree_on_the_sign": "no", "note": "In at least one method the other case's tetragonal cell is far from its pure phase."}, "the monoclinic phase's static permittivity normal to the film, with its long axis (when stress-free) along the film's normal and its twofold axis in the film's plane": {"r²SCAN+rVV10": -0.1, "r²SCAN": -0.6, "PBEsol": -0.5, "LDA": 0.0, "methods_agree_on_the_sign": "too close to tell"}}, "r²SCAN+rVV10_structure_of_the_polar_phase": {"cell_A": [[10.328, 0.0, 0.0], [0.0, 9.951, 0.0], [-0.021, -0.087, 10.286]], "fractional_positions": {"Be": "0.9547 0.0834 0.9891", "Zr": "0.9852 0.9901 0.5037; 0.9974 0.7385 0.7372; 0.0173 0.7609 0.2474; 0.9837 0.4834 0.0046; 0.9833 0.4873 0.4974; 0.0147 0.2570 0.7512; 0.0165 0.2517 0.2479; 0.7729 0.9871 0.7588; 0.7732 0.9839 0.2448; 0.7412 0.7594 0.0012; 0.7358 0.7594 0.5011; 0.7651 0.4851 0.7539; 0.7665 0.4893 0.2495; 0.7314 0.2555 0.0021; 0.7365 0.2546 0.4989; 0.4827 0.9876 0.0013; 0.4909 0.9887 0.4961; 0.5165 0.7576 0.7498; 0.5185 0.7560 0.2500; 0.4855 0.4878 0.0047; 0.4861 0.4894 0.5007; 0.5173 0.2592 0.7495; 0.5168 0.2547 0.2517; 0.2742 0.0010 0.7380; 0.2654 0.9856 0.2490; 0.2365 0.7493 0.0075; 0.2366 0.7591 0.5025; 0.2641 0.4946 0.7544; 0.2654 0.4877 0.2541; 0.2340 0.2535 0.0016; 0.2341 0.2615 0.5004", "O": "0.8743 0.8398 0.8671; 0.8809 0.8581 0.6215; 0.8715 0.8542 0.3785; 0.8719 0.8352 0.1344; 0.9361 0.5731 0.8213; 0.8250 0.5970 0.5825; 0.9349 0.5870 0.3181; 0.8131 0.5791 0.0632; 0.8674 0.3453 0.8763; 0.8829 0.3539 0.6240; 0.8684 0.3532 0.3746; 0.8809 0.3484 0.1267; 0.9412 0.0868 0.8353; 0.8217 0.0932 0.5813; 0.9347 0.0884 0.3262; 0.8226 0.0853 0.0638; 0.6172 0.8916 0.8753; 0.6356 0.8970 0.6261; 0.6227 0.8931 0.3732; 0.6308 0.8970 0.1234; 0.6821 0.6563 0.8166; 0.5678 0.6599 0.5714; 0.6852 0.6569 0.3243; 0.5697 0.6576 0.0722; 0.6167 0.3944 0.8758; 0.6338 0.3950 0.6238; 0.6191 0.3933 0.3753; 0.6309 0.3924 0.1262; 0.6856 0.1590 0.8190; 0.5661 0.1620 0.5662; 0.6868 0.1570 0.3176; 0.5661 0.1581 0.0687; 0.3495 0.8648 0.8749; 0.3867 0.8557 0.6224; 0.3704 0.8505 0.3744; 0.3868 0.8497 0.1236; 0.4257 0.5976 0.8301; 0.3180 0.5913 0.5759; 0.4361 0.5860 0.3217; 0.3178 0.5857 0.0764; 0.3670 0.3555 0.8752; 0.3807 0.3565 0.6277; 0.3692 0.3519 0.3772; 0.3828 0.3514 0.1265; 0.4392 0.0905 0.8186; 0.3203 0.0891 0.5639; 0.4375 0.0838 0.3170; 0.3171 0.0872 0.0722; 0.1287 0.8920 0.6450; 0.1215 0.8964 0.3816; 0.1412 0.8820 0.1261; 0.1724 0.6758 0.8226; 0.0673 0.6601 0.5609; 0.1869 0.6581 0.3234; 0.0675 0.6511 0.0729; 0.1192 0.3943 0.8747; 0.1316 0.3981 0.6256; 0.1184 0.3913 0.3755; 0.1335 0.3901 0.1265; 0.1847 0.1565 0.8205; 0.0715 0.1587 0.5741; 0.1861 0.1585 0.3185; 0.0625 0.1570 0.0636"}}, "notes_on_the_results": {"doubts": ["The methods disagree widely on the polar phase's e33, in C/m²: from -1.95 to -1.21."]}, "run_times": ["one phase's search with PET-MAD, and its r²SCAN+rVV10 relaxations in our DFT code, 6 runs (95 atoms): 402 to 1,443 s each on 8 vCPUs (AMD EPYC).", "one phase's r²SCAN+rVV10 relaxations in our DFT code as a clamped film, with starts and steps from PET-MAD, 3 runs (95 atoms): 228 to 279 s each on 8 vCPUs (AMD EPYC).", "r²SCAN+rVV10 relaxations and responses to fields and strains, for 3 phases, in our DFT code (95 atoms): 2,487 s on 16 vCPUs (AMD EPYC).", "the phases relaxed again in r²SCAN, in our DFT code, with steps from PET-MAD (95 atoms): 322 s on 8 vCPUs (AMD EPYC).", "r²SCAN relaxations and responses to fields and strains, for 3 phases, in our DFT code (95 atoms): 1,366 s on 16 vCPUs (AMD EPYC).", "the phases relaxed again in PBEsol, in our DFT code, with steps from PET-MAD (95 atoms): 168 s on 8 vCPUs (AMD EPYC).", "PBEsol relaxations and responses to fields and strains, for 3 phases, in our DFT code (95 atoms): 2,848 s on 16 vCPUs (Intel Xeon).", "the phases relaxed again in LDA, in our DFT code, with steps from PET-MAD (95 atoms): 318 s on 8 vCPUs (Intel Xeon).", "LDA relaxations and responses to fields and strains, for 3 phases, in our DFT code (95 atoms): 2,662 s on 16 vCPUs (Intel Xeon).", "HSE06 single points in our DFT code, with a search for lower electronic states (95 atoms): 28 s on one H100."]}